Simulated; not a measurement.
{"formula": "Cu2P7", "space_group": "C2/m", "property": "point defect", "of": {"defect": "As on P's site", "site": ["P", "8j", 0.1195, 0.3425, 0.1692]}, "method": {"name": "HSE06 supercell at one k-point, with the atoms held where r²SCAN left them after a search in PBEsol, and corrected for its size", "program": "VASP 6.6.1, with our DFT code for the band gap and the permittivities, and pydefect 0.10.1 for the correction"}, "notes": ["VASP then ran HSE06 on one of the defect's structures and on the perfect cell, with the atoms held. Those are the states that were stable in r²SCAN or might become so, and the hybrid hasn't tested any other charge. The valence-band top is the perfect cell's highest level, moved by r²SCAN's step from its k-point to the true top, and the gap of 1.3 eV is HSE06's by our DFT code.", "An electron that might trap itself beside it wasn't sought. Only the nearest neighbours are listed, so longer bonds may be left out."], "structure": {"cell": {"a": 12.646, "b": 7.243, "c": 14.646, "beta": 107.51}, "sites": [["Cu", "4i", 0.0337, 0, 0.3557], ["Cu", "4i", 0.1562, 0, 0.9669], ["Cu", "4i", 0.2813, 0, 0.5732], ["Cu", "4i", 0.3809, 0, 0.2061], ["P", "4i", 0.1042, 0, 0.796], ["P", "4i", 0.2233, 0, 0.4074], ["P", "4i", 0.3462, 0, 0.0442], ["P", "4i", 0.472, 0, 0.6445], ["P", "8j", 0.0192, 0.2538, 0.5781], ["P", "8j", 0.0924, 0.2646, 0.0181], ["P", "8j", 0.1195, 0.3425, 0.1692], ["P", "8j", 0.2017, 0.2422, 0.6225], ["P", "8j", 0.2053, 0.2346, 0.7758]], "relaxed_in": "r²SCAN", "starting_structure": "a calculated one from the Materials Project"}, "values": {"host_band_gap_eV": 1.29, "stable_charges": [0], "transition_levels": []}, "ground_state": {"method": "r²SCAN", "program": "our DFT code", "energy_above_hull_meV_per_atom": 0, "magnetic_order": "none"}, "notes_on_the_results": {"notes": ["Charges from +2 to −2 were calculated, in a supercell of 108 atoms whose images lie 12.6 Å apart. There, at one mean-value k-point, away from Γ, VASP relaxed 15 defect structures with PBEsol, and then, with r²SCAN, the best at each charge that the defect held. A relaxation stops, often at its first step in the second functional, once it is predicted to gain under 4 meV more in the first or 8 meV in the second, and that gain is counted. One that runs out of steps may have up to 50 meV left. The size correction (after Kumagai and Oba) uses a static permittivity of 12.8 to 13.3 by axis. Of three sites it is on the one that is lowest at a charge of 0, by 0.30 and 0.34 eV in PBEsol. Its other charges were started only there, and on another site its levels may differ. Of the nine sites that P has, only three were calculated.", "The defect is neutral at every Fermi level, with no level found in the gap. No positive state was found to be stable in the gap. No negative state was found to be stable in the gap.", "Counting from the valence-band top, the study from r²SCAN's energies, in the same gap, has no level in the gap.", "At a charge of 0, it has 3 P at 2.32 to 2.41 Å, where P had 3 P at 2.19 to 2.28 Å.", "The remaining notes are on the crystal's structure and ground state.", "At its size, the gap in r²SCAN is typically 20 to 40% too narrow, by our tests, and can be under half the real one."], "on_the_method": {"known_error": "This sort of defect wasn't checked systematically, but donors' levels deeper than 0.1 eV were 0.3 eV from measured ones on average, and anion vacancies' 0.5 eV."}}, "run_times": {"this_property": ["Our DFT code, r²SCAN single point (36 atoms, 15 k-points): 27 s on 4 vCPUs (Intel Xeon Platinum 8223CL).", "Our DFT code, HSE06 single point with band energies (36 atoms, 30 k-points, bands at 1 k-point): 8.2 min on 32 vCPUs (Intel Xeon).", "Our DFT code, r²SCAN single point with band energies (36 atoms, 32 k-points, bands at 4 k-points): 19 s on 4 vCPUs (AMD EPYC 9R45).", "Our DFT code, r²SCAN DFPT Γ-point phonons, permittivity and Born charges with their ground state (36 atoms, 64 k-points, further k-points of its own for the field's response): 10 min on 16 vCPUs (Intel Xeon 6975P-C).", "pydefect, finite-size charge corrections, 11 runs: 2 to 3 s each on 4 vCPUs, summing to 26 s.", "Its runs, timed or not, include those on the perfect crystal, and the semilocal search for the defect's structures."]}}